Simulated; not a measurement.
{"reaction": "[VO(OH)₃] + HF ⇌ [VOF(OH)₂] + H₂O", "what": "Exchange of hydroxide, oxide or water for HF, to give V(V) with 1 × fluoride, at a net charge of 0", "ligand": {"name": "fluoride", "as_a_neutral_molecule": "HF", "SMILES_without_its_movable_protons,_and_with_its_donors_numbered": "[F-:1]"}, "about": "An equilibrium in water at 25 °C and infinite dilution, of the sort that decides what wet etches, cleans and polishes dissolve and keep in solution. A complex here has one central atom, and is given in its lowest form found, with whatever number of bound waters that has. Ions and ligands are crossed to fill series, so many of these species would really precipitate, polymerise or react further, or form too slowly to be seen, and none of that is considered.", "series": ["Exchange of hydroxide, oxide or water for HF, to give M(V) with 1 × fluoride, at a net charge of 0", "Exchange of hydroxide, oxide or water for L, with a charge of 0, to give V(V) with 1 × L, at a net charge of 0", "Exchange of hydroxide, oxide or water for HF, to give V(V) with n × fluoride, at a net charge of 0", "Exchange of hydroxide, oxide or water for HF, to give V(V) with 1 × fluoride, at a net charge of q"], "method": {"solvent": "There are two models of the water, both inside a continuum. The fuller one gives each solute 12 explicit outer waters, beyond any that are bound to its centre. The other has no outer waters. The continuum has no hydrogen bonds, and hydrates small or highly charged ions too weakly, so without outer waters a reaction that neutralises charge is often too favourable by many powers of ten.", "structures": "The learned potential OrbMol-v2, with a cheap continuum and corrections from DFT, searched the number of bound waters, the donors, the protons' places, the shape and the conformation. The lowest forms were then relaxed in B3LYP-D4 by PySCF, in C-PCM water with SMD's radii, with def2-SVP on H to F, def2-TZVP on heavier atoms (less the main groups' f functions), and diffuse functions on N, chalcogens and halogens. They were ranked by their free energy in ωB97M-V, the main method, less 8 kJ/mol for each bound water, which is our estimate of its gain from outer waters. The lowest was given outer waters, as were any close second and any likely form with one or two more bound waters, which may last only among outer ones. The lowest of those was then taken, by that method and the potential's vibrations, or by DFT's own where those were in doubt. It's used in every method. The model with no outer waters uses the form from which that cluster was begun, which needn't be its own lowest. Except under its clusters, a species is described below as it is with no outer waters.", "outer_waters": "The learned potential searched about 250 arrangements of the outer waters on that form, and B3LYP-D4 relaxed the whole of the likeliest cluster in which the solute keeps its protons and ligands. Its vibrations are from one-sided differences of DFT's forces, less the potential's estimate of their anharmonic error. A solute X has the chemical potential of X(H₂O)₁₂, less that of (H₂O)₁₂ at a twelfth of the liquid's concentration. One minimum so stands for the liquid's many arrangements. Bound waters may come off as it relaxes, which leaves more than 12 outer ones, and those further ones are subtracted at water's own chemical potential. The solute's conformation isn't searched again among the waters, so it may keep an inner hydrogen bond that they would really open. A free ligand, or an ion with only water's ligands, usually has the mean of two or three independent searches. Any CCSD(T) value with outer waters is ωB97M-V's, plus what CCSD(T) changes in the reaction without them, in which each proton is for this counted as H₃O⁺ less H₂O. There is none if a species has another form among the waters.", "free_energies": "All methods share the terms for nuclear motion: a rigid rotor with B3LYP-D4's unscaled harmonic vibrations, from differences of its forces, with Grimme's free-rotor entropy for modes under about 100 cm⁻¹. Small imaginary wavenumbers, which waters' nearly free turns often give, count as real. The terms include the spin's multiplicity and the symmetry number, which for a complex and its clusters is that of its donors on the nearest ideal polyhedron, halved if it's chiral and its ligand isn't. A linear complex has the whole molecule's, if that is larger. Other forms, conformers and orbital degeneracy aren't counted. Solutes are at 1 mol/L, and water is the pure liquid.", "stand_ins": "So it searched again, with a closed-shell element standing in for the centre, for the outer waters of [VO(OH)₃], and for the outer waters of [VOF(OH)₂]. DFT relaxed both results with the real element, and the second was taken if it was clearly lower or a new form.", "energies": "Final energies are single points by PySCF, in the def2-TZVPD basis with density fitting, in SMD's continuum of water at 25 °C, with SMD18's radii for Br and I and at least 2 Å for each metal. Elements past Kr have def2's scalar-relativistic core potentials, and there is no other relativity, no spin–orbit coupling and no counterpoise correction. The second continuum is C-PCM, with 1.2 times the van der Waals radii (1.32 Å for H, and at least 2.4 Å for metals) and no surface tensions. The values in a vacuum are on the same structures. There most ions with two or more negative charges don't bind their last electrons, which only the basis holds in. CCSD(T) is a composite estimate of its basis limit in a vacuum, with ωB97M-V's solvation energy added: Hartree–Fock in quadruple zeta, MP2's correlation extrapolated from triple and quadruple zeta (both by PySCF), and Psi4's DLPNO-CCSD(T) less its local MP2 in triple zeta, with its normal cut-offs, but for a tight one on pairs and looser ones on triples. The bases are jun-cc-pV(n+d)Z for H, B to F and Al to Cl, cc-pwCVnZ for the d block, and aug-cc-pwCVnZ less its highest diffuse shell for the heavier p block, with core potentials from Cu on. The d block's outer cores and the heavier p block's d shells are correlated, and other cores are frozen. On 14 small reactions of ours, the local approximation was 0.014 eV (0.6% of their mean size) from canonical CCSD(T) on average, and at most 0.04 eV (3%), and bound every complex a little too weakly. The local approximation can err more for a metal's oxo ions than for other species. On seven such reactions it was within 0.04 eV of canonical CCSD(T) for four, and off by 1.0, 2.2 and 2.3 powers of ten for the rest, the last being for HMnO₄'s pKa with no outer waters, which it puts at −2.0 against the canonical −4.3 (about 50% off).", "water": "With outer waters, a water molecule's chemical potential is the step from (H₂O)₁₂ to (H₂O)₁₃, by the means of about 16 searches of each. Without them, it's that of one molecule in the continuum, at 55.34 mol/L.", "properties": "Charges, spins and Wiberg's bond orders are of ωB97M-V's orbitals in SMD, in intrinsic atomic orbitals that are built on the free atoms' Hartree–Fock orbitals. The frontier levels are that calculation's too, where the lowest empty one is often a diffuse state, and the dipole is about the centre of mass.", "tests": "Of 464 species that were searched again with twice the starts, 13 came out over 14 kJ/mol lower with outer waters, which is 2.5 powers of ten in a constant, and 13 as much higher. The largest fall was 25 kJ/mol. Of 925 searches of outer waters on ions that had several, 1 ended over 25 kJ/mol above their middle one, or the lower of two. Such a stray is left out, but wouldn't be noticed in a complex with a ligand, which nearly always has only one. In 189 reactions with no outer waters, ωB97M-V/def2-QZVPPD was 2.9 kJ/mol from the main method on average (4.2% of their free energies' mean size). In 189 reactions with no outer waters, ωB97M-V by Psi4 was 0.9 kJ/mol from the main method on average (1.3% of their free energies' mean size).", "runs": "The runs below include those on rival forms, whose warnings needn't apply to the forms that are used."}, "doubts": ["Some of these results are doubtful; see the notes after them."], "results": [{"model": "with 12 outer waters", "equation": "[VO(OH)₃] + HF ⇌ [VOF(OH)₂] + H₂O", "known_error": "We found too few measured constants of this sort to check it. As a rough guide, this is the check of our binding constants. Against 553 binding constants that were measured, or follow from measured constants, ωB97M-V's values with 12 outer waters were 2.5 powers of ten off on average (50% of their mean size), with a mean error of +1.8.", "scatter": "Independent searches of one solute's outer waters scatter by about 6 kJ/mol, which here is a standard deviation of about 1.4 in the value.", "log₁₀ K of exchange": {"ωB97M-V": 2.2, "PBE0-D3(BJ)": 1.9, "r²SCAN-D4": 1.2, "CCSD(T)": 2.6}, "agreement": "The 4 methods agree in sign, and span 1.4, or 64% of ωB97M-V's value. They share the structures and the model of the water, whose errors aren't in that spread."}, {"model": "with no outer waters", "equation": "[VO(OH)₃] + HF ⇌ [VOF(OH)₂] + H₂O", "known_error": "We found too few measured constants of this sort to check it. As a rough guide, this is the check of our binding constants. Against 553 binding constants that were measured, or follow from measured constants, ωB97M-V's values with no outer waters were 9.3 powers of ten off on average (185% of their mean size), with a mean error of +9.3.", "log₁₀ K of exchange": {"ωB97M-V": 4.6, "PBE0-D3(BJ)": 4.4, "r²SCAN-D4": 5.1, "LC-ωPBE-D3(BJ)": 5.1, "CCSD(T)": 5.0}, "agreement": "The 5 methods agree in sign, and span 0.7, or 15% of ωB97M-V's value. They share the structures and the model of the water, whose errors aren't in that spread.", "in_another_continuum": {"ωB97M-V in C-PCM": 3.9}}], "free_energy's_parts_kJ_per_mol": {"ωB97M-V energy in a vacuum": -33.5, "ωB97M-V SMD solvation": -2.0, "B3LYP-D4 nuclear motion, with spin and symmetry": 9.3, "total with no outer waters": -26.2, "ωB97M-V change to the model with outer waters": 13.5, "total with 12 outer waters": -12.8}, "species": [{"species": "[VO(OH)₃]", "spin": "singlet", "coordination_number": 4, "shape": "tetrahedral", "bonds_to_the_centre": [{"donor": "O", "B3LYP-D4_lengths_Å": [1.574], "ωB97M-V_bond_orders": [2.01]}, {"donor": "OH", "B3LYP-D4_lengths_Å": [1.775, 1.775, 1.775], "ωB97M-V_bond_orders": [0.94, 0.94, 0.94]}], "ωB97M-V_charges_e": {"V": 1.52, "OH, on average": -0.34, "O": -0.51}, "most_positive_proton": {"on": "O", "ωB97M-V_charge_e": 0.428, "B3LYP-D4_bond_length_Å": 0.973}, "ωB97M-V_levels_eV": {"highest filled": -11.411, "lowest empty": -0.117}, "ωB97M-V_dipole_D": 2.32, "ωB97M-V_SMD_solvation_energy_kJ_per_mol": -60.7, "CCSD_T1_diagnostic": 0.0321, "B3LYP-D4_zero_point_energy_kJ_per_mol": 111.6, "symmetry_number": 3, "searched": {"relaxations by the learned potential": 264, "constitutions ranked by DFT": 13, "forms that DFT began to relax": 6}, "other_forms": [{"form": "[VO(OH)₃(H₂O)]", "spin": "singlet", "shape": "trigonal bipyramidal", "donors": {"OH": 3, "O": 1, "H₂O": 1}, "free_energy_above_it_with_no_outer_waters_kJ_per_mol": {"ωB97M-V": 16.4, "PBE0-D3(BJ)": 20.6, "r²SCAN-D4": 14.8, "LC-ωPBE-D3(BJ)": 21.4}}], "its_clusters_with_outer_waters": [{"hydrogen_bonds_given_to_the_outer_waters": 3, "hydrogen_bonds_taken_from_them": 4, "ωB97M-V_charge_on_them_e": 0.18, "B3LYP-D4_bonds_to_the_centre_Å": {"O": [1.592], "OH": [1.748, 1.755, 1.789]}, "ωB97M-V_chemical_potential_less_that_with_no_outer_waters_kJ_per_mol": 8.9}, {"hydrogen_bonds_given_to_the_outer_waters": 3, "hydrogen_bonds_taken_from_them": 4, "ωB97M-V_charge_on_them_e": 0.18, "B3LYP-D4_bonds_to_the_centre_Å": {"O": [1.594], "OH": [1.754, 1.756, 1.773]}, "ωB97M-V_chemical_potential_less_that_with_no_outer_waters_kJ_per_mol": 7.7}]}, {"species": "HF", "spin": "singlet", "most_positive_proton": {"on": "F", "ωB97M-V_charge_e": 0.511, "B3LYP-D4_bond_length_Å": 0.936}, "ωB97M-V_most_negative_donor's_charge_e": -0.51, "ωB97M-V_levels_eV": {"highest filled": -14.327, "lowest empty": 2.126}, "ωB97M-V_dipole_D": 2.17, "ωB97M-V_SMD_solvation_energy_kJ_per_mol": -17.9, "CCSD_T1_diagnostic": 0.01, "B3LYP-D4_zero_point_energy_kJ_per_mol": 23.4, "symmetry_number": 1, "searched": {"relaxations by the learned potential": 88, "constitutions ranked by DFT": 1, "forms that DFT began to relax": 1}, "its_clusters_with_outer_waters": [{"hydrogen_bonds_given_to_the_outer_waters": 1, "hydrogen_bonds_taken_from_them": 2, "ωB97M-V_charge_on_them_e": 0.17, "ωB97M-V_chemical_potential_less_that_with_no_outer_waters_kJ_per_mol": -12.1}, {"hydrogen_bonds_given_to_the_outer_waters": 1, "hydrogen_bonds_taken_from_them": 1, "ωB97M-V_charge_on_them_e": 0.16, "ωB97M-V_chemical_potential_less_that_with_no_outer_waters_kJ_per_mol": -9.1}, {"hydrogen_bonds_given_to_the_outer_waters": 1, "hydrogen_bonds_taken_from_them": 2, "ωB97M-V_charge_on_them_e": 0.17, "ωB97M-V_chemical_potential_less_that_with_no_outer_waters_kJ_per_mol": -8.6}]}, {"species": "[VOF(OH)₂]", "spin": "singlet", "coordination_number": 4, "shape": "tetrahedral", "bonds_to_the_centre": [{"donor": "F", "B3LYP-D4_lengths_Å": [1.768], "ωB97M-V_bond_orders": [0.71]}, {"donor": "O", "B3LYP-D4_lengths_Å": [1.57], "ωB97M-V_bond_orders": [2.04]}, {"donor": "OH", "B3LYP-D4_lengths_Å": [1.755, 1.756], "ωB97M-V_bond_orders": [1.01, 1.01]}], "ωB97M-V_charges_e": {"V": 1.56, "F": -0.51, "OH, on average": -0.29, "O": -0.48}, "most_positive_proton": {"on": "O", "ωB97M-V_charge_e": 0.437, "B3LYP-D4_bond_length_Å": 0.975}, "ωB97M-V_levels_eV": {"highest filled": -12.047, "lowest empty": -0.492}, "ωB97M-V_dipole_D": 3.19, "ωB97M-V_SMD_solvation_energy_kJ_per_mol": -49.9, "CCSD_T1_diagnostic": 0.0323, "B3LYP-D4_zero_point_energy_kJ_per_mol": 84.1, "symmetry_number": 1, "searched": {"relaxations by the learned potential": 264, "constitutions ranked by DFT": 16, "forms that DFT began to relax": 8}, "other_forms": [{"form": "[VO₂F(H₂O)₃]", "spin": "singlet", "shape": "octahedral", "donors": {"F": 1, "O": 2, "H₂O": 3}, "free_energy_above_it_with_no_outer_waters_kJ_per_mol": {"ωB97M-V": 29.0, "PBE0-D3(BJ)": 39.9, "r²SCAN-D4": 28.3, "LC-ωPBE-D3(BJ)": 37.2}}, {"form": "[VO₂F(H₂O)₂]", "spin": "singlet", "shape": "trigonal bipyramidal", "donors": {"F": 1, "O": 2, "H₂O": 2}, "free_energy_above_it_with_no_outer_waters_kJ_per_mol": {"ωB97M-V": 23.4, "PBE0-D3(BJ)": 31.0, "r²SCAN-D4": 27.2, "LC-ωPBE-D3(BJ)": 27.1}}], "B3LYP-D4_harmonic_wavenumbers_cm⁻¹": "200 219 251 257 280 352 374 653 661 701 764 795 1081 3733 3741", "B3LYP-D4_atoms_Å": "V 0.000 0.000 0.000; F -1.092 -0.958 -1.008; O -0.622 0.072 1.640; O 0.104 1.450 -0.593; O 1.585 -0.754 0.013; H 2.362 -0.328 -0.392; H -0.933 0.905 2.039", "forms_compared_with_outer_waters": {"about": "Each is from its own search, and as DFT left it. Their free energies are by ωB97M-V and the learned potential's vibrations, and are unsure by about 10 kJ/mol. ", "forms": [{"form": "[VOF(OH)₂]", "spin": "singlet", "shape": "tetrahedral", "donors": {"F": 1, "OH": 2, "O": 1}, "free_energy_kJ_per_mol": 0}, {"form": "[VO₂F(H₂O)₃]", "spin": "singlet", "shape": "octahedral", "donors": {"F": 1, "O": 2, "H₂O": 3}, "free_energy_kJ_per_mol": 8}]}, "its_clusters_with_outer_waters": [{"hydrogen_bonds_given_to_the_outer_waters": 2, "hydrogen_bonds_taken_from_them": 2, "ωB97M-V_charge_on_them_e": 0.22, "B3LYP-D4_bonds_to_the_centre_Å": {"F": [1.779], "O": [1.581], "OH": [1.736, 1.744]}, "ωB97M-V_chemical_potential_less_that_with_no_outer_waters_kJ_per_mol": 2.8}], "the_first_cluster's_B3LYP-D4_atoms_Å": "V 0.000 0.000 0.000; F -0.912 -1.442 0.501; O -0.178 1.268 1.172; O -0.541 0.541 -1.384; O 1.692 -0.381 -0.181; H 2.236 -0.001 -0.978; H -0.563 2.205 0.890; O 2.711 3.168 -1.079; H 2.596 3.015 -0.112; H 1.817 3.442 -1.400; O 0.019 6.531 -2.694; H -0.535 7.019 -2.063; H 0.877 6.984 -2.661; O -0.346 2.312 -4.144; H 0.364 1.626 -4.232; H -0.293 2.834 -4.958; O 5.447 -0.277 -1.078; H 5.053 -0.523 -0.208; H 6.114 0.395 -0.873; O 1.589 0.372 -4.299; H 2.202 0.471 -3.531; H 2.149 0.460 -5.084; O 3.074 0.696 -2.022; H 3.994 0.406 -1.796; H 2.993 1.645 -1.714; O 4.319 1.335 2.829; H 4.142 1.115 3.756; H 4.246 0.479 2.341; O 0.192 3.867 -1.954; H 0.142 4.808 -2.241; H -0.027 3.321 -2.750; O -0.988 3.550 0.470; H -0.428 4.145 1.029; H -0.623 3.656 -0.447; O 2.274 2.694 1.627; H 1.531 2.060 1.583; H 3.003 2.230 2.110; O 4.020 -0.884 1.234; H 3.116 -0.804 0.850; H 4.071 -1.778 1.607; O 0.778 4.943 2.065; H 1.188 5.703 1.624; H 1.439 4.213 1.988"}], "notes_on_the_results": {"doubts": ["[VO(OH)₃]: CCSD's T1 diagnostic is large, at 0.032, so CCSD(T) is less sure than usual.", "[VOF(OH)₂]: CCSD's T1 diagnostic is large, at 0.032, so CCSD(T) is less sure than usual.", "[VOF(OH)₂]: Other clusters with outer waters were dropped as DFT relaxed them (in 3 attempts, a hydroxide or hydronium ion split off), so any that lasted may be untypical."]}, "run_times": ["a search by a learned potential (OrbMol-v2, with a cheap continuum), with single points by B3LYP-D4 in C-PCM water in PySCF, 4 runs (2 to 14 atoms): 18 to 211 s each on 8 vCPUs (AMD EPYC).", "relaxation of the likeliest forms by B3LYP-D4 in C-PCM water, in PySCF, 4 runs (2 to 11 atoms): 16 to 209 s each on 4 vCPUs (AMD EPYC).", "a search by a learned potential (OrbMol-v2, with a cheap continuum), with single points and forces by B3LYP-D4 in C-PCM water in PySCF, 2 runs (16 to 17 atoms): 177 to 186 s each on 8 vCPUs (Intel Xeon).", "vibrations by B3LYP-D4 in C-PCM water, in PySCF, 6 runs (2 to 11 atoms): 5 to 234 s each on 4 vCPUs (AMD EPYC, Intel Xeon).", "def2-TZVPD single points in PySCF, in four functionals in SMD water, and in ωB97M-V also in C-PCM and a vacuum, 10 runs (2 to 13 atoms): 9 to 333 s each on 4 vCPUs (AMD EPYC, Intel Xeon).", "a search for forms with more bound waters by a learned potential (OrbMol-v2, with a cheap continuum), with single points by B3LYP-D4 in C-PCM water in PySCF, 2 runs (16 to 17 atoms): 39 to 71 s each on 8 vCPUs (AMD EPYC).", "a search of outer waters by a learned potential (OrbMol-v2, with a cheap continuum), 9 runs (38 to 49 atoms): 374 to 837 s each on 32 vCPUs (AMD EPYC, Intel Xeon).", "relaxation with outer waters by B3LYP-D4 in C-PCM water, in PySCF, 15 runs (38 to 49 atoms): 313 to 1,690 s each on 16 vCPUs (AMD EPYC, Intel Xeon).", "a search of outer waters by a learned potential (OrbMol-v2, with a cheap continuum), with a closed-shell stand-in for the centre, 6 runs (43 to 49 atoms): 882 to 1,400 s each on 32 vCPUs (AMD EPYC).", "def2-TZVPD single points in PySCF, in three functionals in SMD water, 6 runs (43 to 49 atoms): 749 to 1,018 s each on 16 vCPUs (AMD EPYC, Intel Xeon).", "vibrations with outer waters by B3LYP-D4 in C-PCM water, in PySCF, 6 runs (38 to 44 atoms): 856 to 2,196 s each on 32 vCPUs (AMD EPYC).", "def2-TZVPD single points in PySCF, in three functionals in SMD water, 3 runs (38 atoms): 551 to 857 s each on 8 vCPUs (AMD EPYC, Intel Xeon).", "relaxation of the likeliest forms by B3LYP-D4 in C-PCM water, in PySCF (13 atoms): 193 s on 8 vCPUs (Intel Xeon).", "vibrations by B3LYP-D4 in C-PCM water, in PySCF (13 atoms): 125 s on 16 vCPUs (AMD EPYC)."]}